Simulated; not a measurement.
{"formula": "Cr2Pd9Sb", "space_group": "P4/mmm", "property": "electric field gradients and quadrupole couplings", "method": {"name": "r²SCAN", "program": "dft", "known_error": "In our tests on 74 crystals, none a known magnet or with a U, 83 quadrupole couplings lay typically 10% from the measured ones, but small ones can be far off, and in four salts with nearly degenerate d orbitals Fe's Mössbauer splittings were mostly 1.6 to 3 times too large."}, "notes": ["Spin–orbit coupling is left out, which can move the gradients at and beside Sb. In our tests it moved some heavy elements' by next to nothing, and Bi's in Bi₂Se₃ by over half.", "The gradients are those of the magnetic state, whose order, uneven filling of the orbitals or slight distortion can give a site a gradient or an asymmetry that the structure's symmetry forbids.", "The remaining notes are on the crystal's structure and ground state.", "r²SCAN puts the magnetic metals Cr, Fe and Co too low in energy beside many of their compounds, so one that has been made can seem unstable, most of all where that element is among its competing phases.", "r²SCAN can give a metal moments that are too large, or that the real one lacks, and can choose the wrong order."], "caution": "Some of these results are doubtful; see the notes after them.", "structure": {"cell": {"a": 3.957, "c": 11.693}, "sites": [["Cr", "2g", 0, 0, 0.3394], ["Pd", "1c", 0.5, 0.5, 0], ["Pd", "2e", 0, 0.5, 0.5], ["Pd", "2h", 0.5, 0.5, 0.3357], ["Pd", "4i", 0, 0.5, 0.1719], ["Sb", "1a", 0, 0, 0]], "relaxed_in": "r²SCAN", "starting_structure": "a calculated one from the Alexandria database"}, "values": {"sites": null}, "ground_state": {"method": "r²SCAN", "program": "dft", "energy_above_hull_meV_per_atom": 19, "magnetic_order": "antiferromagnetic"}, "notes_on_the_results": {"notes": ["The gradients are for atoms at rest. Vzz is the tensor's principal value of largest size, in 10²¹ V/m², and η its asymmetry. C_Q is the size of eQVzz/h, for ¹²¹Sb, which has spin 5/2 and Q = −543 mb (Stone, IAEA, INDC(NDS)-0833, 2021). A site's number counts its element's sites in the structure's order. None is given as a value, since a gradient at Sb didn't settle.", "The gradient at Sb didn't settle, since its Vzz of about −0.08 changes by 0.09 on a coarser mesh of k-points.", "Vzz at other sites: Cr −0.12, Pd1 −8.51, Pd2 −4.72, Pd3 −3.97, Pd4 −6.92. Vzz at Cr is unsure, since it changes much with the k-points.", "At another element's site that isn't called unsure, a coarser mesh of k-points may change the gradient by up to a quarter, or by 0.04 × 10²¹ V/m² where it is small."]}, "run_times": {"this_property": ["r²SCAN single point with electric field gradients, 2 runs (24 atoms, spin-polarised): 57 s (243 k-points) and 2.1 min (512 k-points) on 16 vCPUs (AMD EPYC)."]}}